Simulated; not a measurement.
{"material": "amorphous SiO₂/largely crystalline HfO₂ with an oxide layer of 50% Ag and 50% Ge", "family": "dipole layers between amorphous silica and largely crystalline hafnia", "design": {"dopant": "Ag", "codopant": "Ge", "share": 50}, "added_cations_1e14_per_cm2": {"Ag": 3.63, "Ge": 3.63}, "method": "Learned potentials made this structure. NEP89 quenched the two films, and PET-MAD relaxed them, and then, with every mass set to 25 u, melted the middle of the stack at 5000 K, held it at 3200 K for 4.5 ps, cooled it to 1400 K in 9 ps and then to 100 K, and relaxed it. r²SCAN at 500 eV (PAW, Γ point, dipole correction) then relaxed it for up to 12 steps, towards 0.12 eV/Å. Atoms tagged 0 stayed where the potentials put them, and those tagged 2 moved as one body. The undoped stacks' and crystalline oxides' values were calculated beforehand in the DFT code, with the same PAW files. A threshold shift is the vacuum step of a blank, which is the same stack with a layer of HfO₂, less this stack's.", "check_against_measurements": "This method missed its check: for six elements, differences between mean shifts were 0.32 V off, where 0.25 was allowed and predicting no change gives 0.44. That supports a large change's direction, and not its size. The other quantities are unchecked. No measured shift was compared for Ag. No measured shift was compared for Ge.", "limits": "There is no silicon channel, gate metal or fixed charge, and the layer was put at the interface by hand. The potentials have no explicit long-range electrostatics. PET-MAD's energies favour large dipoles more than r²SCAN's do, so it probably exaggerates differences between layers. The slab's free faces can set its gap. The melt's height is fixed by an assumed volume for each oxide, which the added thickness mostly repeats.", "note": "This is one small glass. Its step scatters from glass to glass by 0.6 to 1.2 V, depending on the layer, so only the mean of many is a prediction. A state's shares are as the DFT code divides it among the atoms, and another division would give other shares.", "zero_of_the_shifts": "The blank only adds HfO₂ to HfO₂, which should shift nothing, yet its vacuum step lies 0.26 ± 0.05 V from that of the stack with no layer, for an unknown cause. So the zero of these shifts is unsure by about that much, and those from the blank were mostly more negative than the measured ones.", "threshold_shift_of_all_cells_V": {"mean": -0.768, "standard_error": 0.079, "cells": 123, "mean_from_the_stack_with_no_layer": -0.512}, "r2SCAN": {"vacuum_step_hafnia_less_silica_eV": 0.487, "slab_gap_eV": 2.384, "highest_filled_state_shares": {"O": 0.66, "Si": 0.01, "Hf": 0.04, "Ge": 0.0, "Ag": 0.29}, "lowest_empty_state_shares": {"O": 0.49, "Si": 0.06, "Hf": 0.02, "Ge": 0.05, "Ag": 0.38}, "threshold_shift_V": -1.905, "largest_force_left_eV_per_angstrom": 0.197, "dopants": {"Ag": {"effective_coordination_number": 4.06, "oxygen_bond_angstrom": 2.403, "share_of_its_oxygens_on_Si": 0.65, "share_of_its_oxygens_on_Hf": 0.47}, "Ge": {"effective_coordination_number": 4.41, "oxygen_bond_angstrom": 1.785, "share_of_its_oxygens_on_Si": 0.44, "share_of_its_oxygens_on_Hf": 0.5}}, "Si_O_Si_bridges": 42, "oxygens_on_one_Si": 13, "O_O_bonds": 0}, "structure_from_the_learned_potentials": {"cell_angstrom": [10.5, 10.5, 29.0], "elements": "O O O O O O Si O O O O O Si Si O O Si O O Si O O Si Si O O O Si O Si Si O O O O O Si O O O Si O O Si Si Si O Si Si Si Si Si O O Si Si O O O O O Si O O Si O O O O O O O Hf O Hf Hf O Hf Hf Hf O Hf O O O O O O O Hf Hf O Hf Hf O O O O Hf O O O Hf O O O O Hf O O O O O Hf O O O Hf Hf Hf O Hf O O O Hf Hf O O O O O O O O O O Hf Hf O O O Hf O O Ge O O Ag Ge O O O O Ag Ag Ag O Ge Ge O O", "tags": "110111010000111101000011111101010110011010100010111110011111100110000001211121212222122121212111212211212112111221112111122221221122122221211122111111111111111111", "positions_angstrom": [[9.536, 4.214, 10.595], [3.72, 0.499, 12.87], [5.738, 10.232, 6.43], [5.55, 8.006, 13.415], [5.489, 5.403, 16.235], [4.655, 1.519, 10.604], [6.43, 6.566, 7.659], [10.47, 6.428, 11.894], [1.25, 0.537, 7.544], [0.655, 1.933, 5.423], [3.642, 8.702, 6.869], [6.142, 5.999, 9.18], [6.539, 3.522, 13.107], [5.077, 6.699, 10.146], [10.061, 1.283, 9.247], [5.934, 7.825, 10.932], [0.728, 7.141, 8.06], [2.237, 1.866, 9.58], [9.621, 7.134, 5.513], [8.644, 1.46, 8.398], [10.139, 5.967, 7.817], [3.02, 0.403, 5.75], [2.604, 3.681, 16.826], [0.41, 0.377, 14.523], [7.974, 8.685, 12.633], [8.902, 2.097, 12.028], [0.949, 9.008, 11.786], [0.061, 4.81, 11.713], [0.461, 9.756, 5.318], [6.381, 8.691, 12.214], [0.999, 1.764, 8.58], [7.144, 3.909, 11.647], [2.16, 6.698, 7.407], [0.889, 7.399, 9.64], [3.243, 4.565, 13.345], [4.944, 6.432, 6.944], [1.363, 0.512, 5.927], [7.858, 2.423, 9.484], [9.938, 9.608, 14.191], [7.773, 0.113, 8.172], [3.464, 0.788, 9.772], [8.379, 9.39, 6.001], [10.146, 4.107, 13.157], [7.14, 9.61, 7.058], [4.124, 10.233, 6.808], [3.674, 7.267, 7.579], [1.262, 0.246, 15.853], [10.28, 2.947, 6.408], [1.056, 7.5, 11.238], [8.408, 9.064, 14.213], [2.355, 10.0, 12.37], [8.334, 3.153, 10.843], [1.57, 4.425, 11.235], [0.056, 8.493, 7.464], [9.87, 8.713, 6.011], [5.042, 0.973, 12.094], [1.281, 0.58, 13.117], [2.519, 6.981, 11.702], [5.698, 2.166, 12.964], [8.209, 7.794, 15.21], [10.203, 9.8, 17.916], [9.252, 5.818, 6.461], [8.962, 2.128, 6.946], [4.493, 5.427, 10.974], [9.268, 2.764, 13.518], [9.746, 4.379, 5.817], [3.961, 7.389, 9.174], [6.796, 8.162, 7.722], [7.65, 5.815, 6.866], [4.055, 0.388, 8.301], [0.745, 3.134, 7.723], [2.856, 10.119, 10.738], [5.062, 6.738, 22.152], [8.534, 1.952, 20.004], [6.698, 8.564, 19.553], [7.016, 3.942, 16.639], [5.061, 2.854, 23.625], [8.671, 0.598, 18.375], [3.311, 4.15, 23.255], [6.572, 2.99, 19.498], [1.562, 2.854, 23.628], [6.813, 9.401, 23.253], [10.312, 0.371, 21.867], [6.811, 2.9, 21.671], [10.342, 1.81, 18.049], [5.064, 8.106, 23.623], [5.061, 0.046, 23.677], [5.794, 4.718, 13.828], [3.31, 2.899, 21.67], [1.49, 5.749, 18.506], [3.312, 9.4, 23.253], [1.473, 9.552, 19.722], [6.809, 4.15, 23.255], [0.042, 2.971, 19.63], [5.059, 9.551, 19.769], [4.985, 4.369, 19.987], [3.312, 0.372, 21.863], [3.321, 4.605, 18.005], [8.56, 6.736, 22.153], [10.315, 8.151, 21.667], [1.689, 1.67, 19.972], [5.457, 3.374, 17.781], [10.312, 9.398, 23.254], [9.951, 4.738, 18.985], [3.313, 5.623, 21.866], [7.664, 2.307, 17.633], [7.107, 9.91, 17.772], [1.561, 6.736, 22.151], [4.732, 8.964, 15.764], [7.818, 3.234, 14.178], [8.516, 7.008, 19.794], [8.562, 8.105, 23.624], [8.561, 0.047, 23.682], [5.081, 5.733, 18.409], [8.516, 5.291, 16.67], [1.265, 4.564, 16.673], [10.312, 2.898, 21.673], [1.497, 0.421, 18.058], [10.275, 8.456, 19.522], [3.457, 3.032, 19.542], [3.483, 6.637, 14.847], [5.063, 1.487, 22.152], [3.313, 8.149, 21.668], [1.561, 5.296, 23.678], [5.061, 5.296, 23.68], [6.631, 8.736, 16.271], [1.562, 1.486, 22.155], [8.563, 2.855, 23.628], [3.117, 9.814, 17.877], [1.714, 4.202, 19.806], [8.558, 5.296, 23.681], [6.81, 5.622, 21.865], [1.412, 7.022, 20.06], [6.815, 8.151, 21.668], [1.561, 8.104, 23.622], [6.814, 0.374, 21.865], [1.562, 0.046, 23.68], [3.345, 8.596, 19.499], [10.311, 4.15, 23.257], [5.128, 7.017, 20.014], [2.596, 2.269, 17.632], [8.545, 9.639, 19.869], [8.564, 1.488, 22.156], [10.309, 5.622, 21.867], [7.362, 10.096, 14.861], [8.776, 5.888, 18.363], [2.714, 8.862, 13.534], [3.581, 3.612, 15.541], [10.051, 6.159, 15.254], [4.35, 5.083, 14.822], [9.992, 1.756, 14.507], [3.223, 7.006, 18.158], [10.316, 7.005, 17.938], [5.051, 1.77, 19.999], [2.07, 8.376, 16.402], [9.661, 10.372, 11.397], [2.59, 2.408, 13.785], [7.18, 4.899, 18.633], [4.091, 8.213, 14.357], [2.989, 5.31, 11.832], [6.075, 10.249, 11.91], [6.44, 7.394, 17.842]]}, "structure_after_r2SCAN": {"cell_angstrom": [10.5, 10.5, 29.0], "elements": "O O O O O O Si O O O O O Si Si O O Si O O Si O O Si Si O O O Si O Si Si O O O O O Si O O O Si O O Si Si Si O Si Si Si Si Si O O Si Si O O O O O Si O O Si O O O O O O O Hf O Hf Hf O Hf Hf Hf O Hf O O O O O O O Hf Hf O Hf Hf O O O O Hf O O O Hf O O O O Hf O O O O O Hf O O O Hf Hf Hf O Hf O O O Hf Hf O O O O O O O O O O Hf Hf O O O Hf O O Ge O O Ag Ge O O O O Ag Ag Ag O Ge Ge O O", "tags": "110111010000111101000011111101010110011010100010111110011111100110000001211121212222122121212111212211212112111221112111122221221122122221211122111111111111111111", "positions_angstrom": [[9.271, 4.29, 10.637], [3.469, 0.572, 12.807], [5.738, 10.232, 6.43], [5.364, 7.849, 13.652], [4.908, 5.657, 16.181], [4.639, 1.444, 10.622], [6.43, 6.566, 7.659], [10.363, 6.434, 11.838], [1.25, 0.537, 7.544], [0.655, 1.933, 5.423], [3.642, 8.702, 6.869], [6.142, 5.999, 9.18], [6.423, 3.268, 13.271], [4.958, 6.523, 10.119], [10.058, 1.29, 9.231], [5.713, 7.464, 11.171], [0.728, 7.141, 8.06], [2.251, 1.897, 9.552], [9.621, 7.134, 5.513], [8.644, 1.46, 8.398], [10.139, 5.967, 7.817], [3.02, 0.403, 5.75], [1.929, 3.898, 16.778], [0.195, 0.336, 14.44], [7.716, 8.549, 12.695], [8.845, 2.087, 11.992], [0.839, 8.971, 11.679], [-0.113, 4.819, 11.701], [0.461, 9.756, 5.318], [6.12, 8.464, 12.355], [0.999, 1.764, 8.58], [6.9, 3.771, 11.765], [2.16, 6.698, 7.407], [0.897, 7.354, 9.623], [3.536, 4.365, 13.09], [4.944, 6.432, 6.944], [1.363, 0.512, 5.927], [7.804, 2.403, 9.48], [9.584, 9.706, 14.059], [7.773, 0.113, 8.172], [3.436, 0.778, 9.76], [8.379, 9.39, 6.001], [10.032, 4.128, 13.142], [7.14, 9.61, 7.058], [4.124, 10.233, 6.808], [3.674, 7.267, 7.579], [0.938, 0.099, 15.812], [10.28, 2.947, 6.408], [1.005, 7.445, 11.224], [8.093, 9.096, 14.241], [2.18, 9.998, 12.277], [8.148, 3.14, 10.889], [1.378, 4.344, 11.228], [0.056, 8.493, 7.464], [9.87, 8.713, 6.011], [4.891, 0.831, 12.115], [1.064, 0.507, 13.037], [2.448, 6.857, 11.693], [5.689, 1.871, 13.036], [7.953, 7.91, 15.328], [9.597, 9.986, 17.866], [9.252, 5.818, 6.461], [8.962, 2.128, 6.946], [4.222, 5.177, 10.624], [9.216, 2.761, 13.482], [9.746, 4.379, 5.817], [3.961, 7.389, 9.174], [6.796, 8.162, 7.722], [7.65, 5.815, 6.866], [4.055, 0.388, 8.301], [0.745, 3.134, 7.723], [2.741, 10.114, 10.664], [4.409, 6.941, 22.098], [7.892, 2.151, 19.936], [6.106, 8.749, 19.515], [6.426, 4.096, 16.56], [4.409, 3.057, 23.571], [8.049, 0.789, 18.308], [2.659, 4.353, 23.201], [5.923, 3.167, 19.437], [0.909, 3.058, 23.574], [6.16, 9.604, 23.199], [9.659, 0.574, 21.813], [6.159, 3.103, 21.617], [9.713, 1.992, 17.984], [4.412, 8.309, 23.569], [4.409, 0.249, 23.623], [5.642, 4.151, 14.406], [2.657, 3.102, 21.616], [0.838, 5.957, 18.488], [2.659, 9.604, 23.199], [0.848, 9.74, 19.689], [6.157, 4.353, 23.201], [-0.617, 3.161, 19.574], [4.494, 9.746, 19.762], [4.316, 4.557, 19.925], [2.659, 0.575, 21.81], [2.677, 4.812, 17.926], [7.907, 6.939, 22.099], [9.663, 8.354, 21.613], [1.042, 1.865, 19.913], [4.835, 3.619, 17.7], [9.66, 9.601, 23.2], [9.296, 4.933, 18.97], [2.66, 5.826, 21.812], [7.0, 2.445, 17.563], [6.538, 10.045, 17.653], [0.909, 6.939, 22.097], [4.238, 8.874, 15.795], [7.787, 3.105, 14.164], [7.88, 7.197, 19.798], [7.91, 8.308, 23.57], [7.909, 0.25, 23.628], [4.472, 5.898, 18.355], [7.899, 5.439, 16.654], [0.587, 4.775, 16.625], [9.66, 3.101, 21.619], [0.9, 0.587, 18.07], [9.642, 8.654, 19.48], [2.802, 3.224, 19.492], [3.007, 6.505, 14.522], [4.41, 1.69, 22.099], [2.66, 8.352, 21.614], [0.909, 5.499, 23.624], [4.409, 5.499, 23.626], [6.196, 8.784, 16.223], [0.909, 1.689, 22.101], [7.91, 3.059, 23.574], [2.592, 10.109, 17.946], [1.064, 4.396, 19.74], [7.906, 5.499, 23.627], [6.158, 5.825, 21.812], [0.771, 7.222, 20.01], [6.163, 8.354, 21.614], [0.909, 8.308, 23.568], [6.162, 0.577, 21.811], [0.91, 0.249, 23.627], [2.763, 8.812, 19.472], [9.658, 4.353, 23.203], [4.472, 7.218, 19.927], [1.918, 2.48, 17.56], [7.914, 9.848, 19.816], [7.911, 1.691, 22.102], [9.657, 5.826, 21.813], [6.96, 10.108, 14.755], [8.098, 6.071, 18.348], [2.585, 8.856, 13.376], [2.857, 3.804, 15.454], [9.744, 6.4, 15.538], [3.974, 5.033, 14.783], [9.98, 1.808, 14.485], [2.57, 7.227, 18.086], [9.642, 7.189, 17.935], [4.39, 1.972, 19.928], [1.649, 8.492, 16.396], [9.409, 10.228, 11.481], [2.479, 2.261, 13.939], [6.538, 5.073, 18.636], [3.749, 8.074, 14.354], [2.868, 5.161, 11.72], [5.696, 9.953, 11.911], [5.958, 7.513, 17.815]]}, "run_times": ["melt and quench of 2 cells with the learned potential PET-MAD, 64 runs (162 atoms): 2,078 to 6,622 s each on 4 vCPUs (AMD EPYC, Intel Xeon).", "r²SCAN relaxation, 127 runs (162 atoms): 109 to 910 s each on 16 vCPUs (AMD EPYC, Intel Xeon).", "HSE06 single point, 3 runs (162 atoms): 580 to 706 s each on 16 vCPUs (AMD EPYC)."]}